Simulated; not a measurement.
{"material": "amorphous SiO₂/largely crystalline HfO₂ with an oxide layer of 75% Al and 25% W", "family": "dipole layers between amorphous silica and largely crystalline hafnia", "design": {"dopant": "W", "codopant": "Al", "share": 75}, "added_cations_1e14_per_cm2": {"Al": 5.44, "W": 1.81}, "method": "Learned potentials made this structure. NEP89 quenched the two films, and PET-MAD relaxed them, and then, with every mass set to 25 u, melted the middle of the stack at 5000 K, held it at 3200 K for 4.5 ps, cooled it to 1400 K in 9 ps and then to 100 K, and relaxed it. r²SCAN at 500 eV (PAW, Γ point, dipole correction) then relaxed it for up to 12 steps, towards 0.12 eV/Å. Atoms tagged 0 stayed where the potentials put them, and those tagged 2 moved as one body. The undoped stacks' and crystalline oxides' values were calculated beforehand in the DFT code, with the same PAW files. A threshold shift is the vacuum step of a blank, which is the same stack with a layer of HfO₂, less this stack's.", "check_against_measurements": "This method missed its check: for six elements, differences between mean shifts were 0.32 V off, where 0.25 was allowed and predicting no change gives 0.44. That supports a large change's direction, and not its size. The other quantities are unchecked. Measured with Al alone, in other stacks: +40 mV for each 10¹⁴/cm² (Suarez-Segovia et al., IEEE Electron Device Letters), and +0.12 V for 0.56 nm of its oxide (Zheng et al., IEEE Transactions on Electron Devices, 2022). No measured shift was compared for W.", "limits": "There is no silicon channel, gate metal or fixed charge, and the layer was put at the interface by hand. The potentials have no explicit long-range electrostatics. PET-MAD's energies favour large dipoles more than r²SCAN's do, so it probably exaggerates differences between layers. The slab's free faces can set its gap. The melt's height is fixed by an assumed volume for each oxide, which the added thickness mostly repeats.", "note": "This is one small glass. Its step scatters from glass to glass by 0.6 to 1.2 V, depending on the layer, so only the mean of many is a prediction. A state's shares are as the DFT code divides it among the atoms, and another division would give other shares.", "zero_of_the_shifts": "The blank only adds HfO₂ to HfO₂, which should shift nothing, yet its vacuum step lies 0.26 ± 0.05 V from that of the stack with no layer, for an unknown cause. So the zero of these shifts is unsure by about that much, and those from the blank were mostly more negative than the measured ones.", "threshold_shift_of_all_cells_V": {"mean": 0.065, "standard_error": 0.077, "cells": 125, "mean_from_the_stack_with_no_layer": 0.329}, "r2SCAN": {"vacuum_step_hafnia_less_silica_eV": -2.876, "slab_gap_eV": 1.568, "highest_filled_state_shares": {"Si": 0.04, "O": 0.95, "Hf": 0.0, "W": 0.0, "Al": 0.01}, "lowest_empty_state_shares": {"Si": 0.0, "O": 0.38, "Hf": 0.05, "W": 0.57, "Al": 0.01}, "threshold_shift_V": 0.959, "largest_force_left_eV_per_angstrom": 0.068, "dopants": {"Al": {"effective_coordination_number": 4.03, "oxygen_bond_angstrom": 1.79, "share_of_its_oxygens_on_Si": 0.59, "share_of_its_oxygens_on_Hf": 0.5}, "W": {"effective_coordination_number": 4.96, "oxygen_bond_angstrom": 1.866, "share_of_its_oxygens_on_Si": 0.2, "share_of_its_oxygens_on_Hf": 0.8}}, "Si_O_Si_bridges": 39, "oxygens_on_one_Si": 18, "O_O_bonds": 0}, "structure_from_the_learned_potentials": {"cell_angstrom": [10.5, 10.5, 29.0], "elements": "Si Si O O Si O Si O O O O O Si O O O Si O O O O Si O O Si O O O O O Si O O O O O O Si O O Si O O O Si O O O O O O Si O Si O O O Si O Si Si O Si Si Si Si Si O Si O Si O O O O Hf O Hf O O Hf O O Hf Hf Hf O Hf Hf O Hf O O O O O O O O Hf Hf O O O Hf Hf O Hf O O O O O Hf O O Hf Hf O O O Hf O O O O O Hf O O O Hf Hf O O O O Hf Hf Hf O O O O O O W Al Al O O O Al O O Al O O O O O O O Al O Al W", "tags": "11101100101010010100111100111001100011101110011100100000011110100000011022212222111112112111122221212221221222112112221111211121112221221121212111111111111111111111111", "positions_angstrom": [[0.41, 8.26, 10.665], [3.511, 6.408, 12.9], [9.478, 7.792, 9.969], [8.092, 8.083, 7.793], [0.278, 3.008, 9.15], [7.313, 6.001, 11.769], [3.524, 4.917, 7.818], [3.116, 3.634, 6.874], [1.321, 9.337, 9.739], [4.098, 6.416, 5.326], [3.006, 5.293, 11.915], [0.769, 2.7, 5.897], [4.852, 9.072, 16.315], [2.774, 8.664, 6.296], [2.64, 6.227, 7.459], [7.642, 1.828, 9.771], [5.498, 5.743, 5.958], [0.294, 5.352, 14.687], [1.29, 6.825, 5.37], [4.812, 10.078, 5.89], [3.672, 8.209, 10.0], [0.242, 3.782, 14.398], [1.286, 6.934, 10.803], [3.458, 0.248, 10.804], [6.309, 0.128, 6.084], [5.06, 5.32, 7.465], [9.79, 8.045, 14.319], [10.12, 2.004, 18.247], [3.292, 4.748, 9.375], [6.863, 2.955, 7.528], [2.055, 2.389, 6.853], [5.169, 1.585, 9.345], [1.213, 9.99, 14.3], [10.346, 6.828, 7.712], [1.585, 2.335, 8.411], [8.13, 5.674, 8.806], [0.167, 3.432, 12.798], [6.991, 2.672, 11.009], [5.853, 1.682, 11.707], [6.619, 6.899, 5.902], [9.772, 2.361, 11.97], [10.283, 2.092, 10.464], [6.017, 6.951, 9.897], [3.594, 10.123, 8.325], [2.75, 7.057, 6.065], [8.223, 2.962, 12.013], [6.496, 4.116, 10.356], [5.746, 9.609, 10.754], [6.418, 1.572, 5.325], [9.166, 7.465, 5.47], [9.562, 1.05, 12.995], [3.431, 10.082, 6.719], [10.021, 4.987, 5.96], [7.791, 7.989, 6.185], [2.642, 0.963, 6.355], [6.151, 4.342, 5.351], [6.517, 0.387, 7.669], [1.842, 9.512, 15.67], [10.469, 9.088, 11.951], [2.897, 9.626, 9.708], [5.038, 0.64, 10.682], [9.66, 3.036, 7.88], [6.998, 5.65, 10.087], [9.029, 7.041, 8.632], [10.364, 6.546, 6.1], [6.956, 3.012, 5.894], [6.589, 1.735, 8.555], [8.534, 3.008, 5.498], [9.867, 3.431, 6.306], [0.627, 4.422, 9.807], [5.112, 8.077, 10.684], [7.341, 9.453, 5.632], [6.056, 7.353, 23.669], [8.449, 9.102, 21.661], [3.249, 0.352, 23.616], [5.63, 3.95, 18.431], [5.727, 2.102, 21.858], [9.866, 0.348, 22.147], [6.056, 0.353, 23.669], [3.199, 9.103, 21.659], [7.748, 3.928, 16.184], [9.703, 0.366, 20.02], [9.707, 3.861, 20.019], [3.21, 2.031, 19.534], [8.136, 8.458, 15.718], [7.2, 9.102, 23.246], [1.976, 7.64, 19.148], [8.247, 1.985, 19.504], [4.614, 7.352, 22.142], [4.489, 8.971, 17.952], [3.261, 9.198, 19.582], [5.655, 7.658, 16.181], [4.789, 5.752, 13.843], [5.727, 5.602, 21.857], [3.198, 2.103, 21.66], [0.807, 0.349, 23.672], [3.198, 5.605, 21.66], [9.45, 4.538, 17.727], [8.497, 3.853, 23.621], [8.278, 5.535, 19.512], [1.952, 5.599, 23.247], [6.056, 3.853, 23.671], [0.477, 9.101, 21.859], [1.3, 5.437, 18.089], [7.201, 5.601, 23.247], [1.952, 2.1, 23.247], [9.716, 7.08, 19.72], [7.201, 2.101, 23.247], [0.806, 3.85, 23.675], [3.247, 3.852, 23.615], [10.056, 9.278, 18.156], [4.376, 7.382, 20.013], [8.448, 2.103, 21.663], [2.93, 5.764, 19.522], [9.216, 7.074, 16.676], [3.248, 7.352, 23.618], [9.864, 7.35, 22.147], [4.615, 3.853, 22.143], [4.316, 0.387, 20.091], [7.1, 3.827, 19.871], [7.424, 8.666, 17.695], [0.233, 7.357, 17.892], [0.476, 5.6, 21.86], [3.727, 1.623, 15.597], [4.7, 2.132, 18.146], [7.154, 7.284, 19.791], [0.476, 2.1, 21.862], [5.501, 1.726, 16.24], [4.231, 3.875, 19.997], [1.934, 0.306, 19.331], [0.808, 7.35, 23.672], [1.953, 9.099, 23.246], [9.864, 3.85, 22.148], [5.904, 10.247, 15.994], [8.497, 7.352, 23.622], [8.498, 0.351, 23.62], [7.4, 2.576, 17.689], [8.32, 9.16, 19.447], [4.616, 0.354, 22.144], [5.82, 7.266, 18.256], [5.727, 9.103, 21.856], [7.238, 0.323, 19.467], [8.448, 5.604, 21.662], [4.403, 5.654, 18.174], [7.391, 5.247, 14.507], [1.987, 2.696, 17.801], [0.483, 3.739, 18.532], [8.612, 1.455, 14.505], [10.158, 9.684, 13.543], [1.455, 0.246, 16.75], [2.37, 7.103, 13.777], [1.261, 8.019, 16.149], [0.755, 7.032, 14.551], [5.725, 3.838, 16.346], [9.343, 3.082, 15.049], [0.368, 0.327, 18.502], [4.798, 7.422, 12.195], [7.036, 7.87, 13.975], [7.016, 5.517, 17.845], [1.696, 3.847, 19.934], [7.101, 2.174, 15.016], [8.829, 10.263, 15.005], [3.445, 9.286, 15.581], [2.005, 5.366, 10.428], [1.364, 2.945, 15.135], [2.141, 1.87, 16.181], [6.498, 6.291, 13.397]]}, "structure_after_r2SCAN": {"cell_angstrom": [10.5, 10.5, 29.0], "elements": "Si Si O O Si O Si O O O O O Si O O O Si O O O O Si O O Si O O O O O Si O O O O O O Si O O Si O O O Si O O O O O O Si O Si O O O Si O Si Si O Si Si Si Si Si O Si O Si O O O O Hf O Hf O O Hf O O Hf Hf Hf O Hf Hf O Hf O O O O O O O O Hf Hf O O O Hf Hf O Hf O O O O O Hf O O Hf Hf O O O Hf O O O O O Hf O O O Hf Hf O O O O Hf Hf Hf O O O O O O W Al Al O O O Al O O Al O O O O O O O Al O Al W", "tags": "11101100101010010100111100111001100011101110011100100000011110100000011022212222111112112111122221212221221222112112221111211121112221221121212111111111111111111111111", "positions_angstrom": [[0.486, 8.194, 10.609], [3.833, 6.361, 12.809], [9.526, 7.749, 9.973], [8.092, 8.083, 7.793], [0.295, 3.023, 9.114], [7.508, 5.998, 11.694], [3.524, 4.917, 7.818], [3.116, 3.634, 6.874], [1.404, 9.239, 9.678], [4.098, 6.416, 5.326], [3.206, 5.268, 11.875], [0.769, 2.7, 5.897], [5.382, 8.966, 16.053], [2.774, 8.664, 6.296], [2.64, 6.227, 7.459], [7.671, 1.804, 9.749], [5.498, 5.743, 5.958], [0.702, 5.282, 14.555], [1.29, 6.825, 5.37], [4.812, 10.078, 5.89], [3.765, 8.183, 10.018], [0.664, 3.722, 14.21], [1.34, 6.867, 10.843], [3.526, 0.194, 10.826], [6.309, 0.128, 6.084], [5.06, 5.32, 7.465], [10.207, 7.985, 14.213], [10.724, 1.904, 17.959], [3.321, 4.726, 9.369], [6.863, 2.955, 7.528], [2.055, 2.389, 6.853], [5.179, 1.6, 9.362], [1.665, 9.899, 14.079], [10.346, 6.828, 7.712], [1.585, 2.335, 8.411], [8.13, 5.674, 8.806], [0.388, 3.435, 12.63], [7.091, 2.631, 11.024], [5.938, 1.652, 11.716], [6.619, 6.899, 5.902], [9.939, 2.34, 11.879], [10.344, 2.037, 10.369], [6.083, 6.915, 9.866], [3.594, 10.123, 8.325], [2.75, 7.057, 6.065], [8.373, 2.877, 11.991], [6.574, 4.092, 10.42], [5.847, 9.619, 10.694], [6.418, 1.572, 5.325], [9.166, 7.465, 5.47], [9.924, 1.034, 12.91], [3.431, 10.082, 6.719], [10.021, 4.987, 5.96], [7.791, 7.989, 6.185], [2.642, 0.963, 6.355], [6.151, 4.342, 5.351], [6.517, 0.387, 7.669], [2.359, 9.409, 15.413], [10.583, 9.086, 11.857], [2.966, 9.585, 9.71], [5.097, 0.632, 10.684], [9.66, 3.036, 7.88], [7.046, 5.612, 10.063], [9.029, 7.041, 8.632], [10.364, 6.546, 6.1], [6.956, 3.012, 5.894], [6.589, 1.735, 8.555], [8.534, 3.008, 5.498], [9.867, 3.431, 6.306], [0.659, 4.413, 9.818], [5.235, 8.088, 10.634], [7.341, 9.453, 5.632], [6.718, 7.228, 23.398], [9.111, 8.977, 21.391], [3.911, 0.227, 23.345], [6.238, 3.815, 18.208], [6.39, 1.978, 21.587], [10.528, 0.224, 21.876], [6.718, 0.228, 23.398], [3.861, 8.979, 21.388], [8.234, 3.916, 15.944], [10.35, 0.272, 19.755], [10.355, 3.735, 19.761], [3.819, 1.897, 19.26], [8.601, 8.373, 15.521], [7.862, 8.977, 22.975], [2.582, 7.509, 18.928], [8.892, 1.907, 19.232], [5.276, 7.228, 21.871], [5.034, 8.832, 17.677], [3.851, 9.08, 19.322], [6.235, 7.562, 15.923], [5.13, 5.711, 13.738], [6.39, 5.477, 21.586], [3.86, 1.979, 21.389], [1.469, 0.224, 23.401], [3.86, 5.481, 21.389], [10.077, 4.493, 17.522], [9.159, 3.729, 23.35], [8.901, 5.431, 19.248], [2.614, 5.475, 22.976], [6.718, 3.729, 23.4], [1.139, 8.976, 21.588], [1.945, 5.324, 17.824], [7.863, 5.477, 22.976], [2.614, 1.976, 22.976], [10.346, 6.973, 19.523], [7.863, 1.977, 22.976], [1.468, 3.726, 23.404], [3.909, 3.728, 23.344], [10.65, 9.161, 17.936], [5.016, 7.285, 19.749], [9.11, 1.979, 21.392], [3.543, 5.654, 19.262], [9.711, 6.986, 16.546], [3.91, 7.228, 23.347], [10.526, 7.225, 21.876], [5.277, 3.729, 21.872], [4.931, 0.259, 19.818], [7.735, 3.742, 19.645], [7.944, 8.619, 17.493], [0.797, 7.22, 17.663], [1.138, 5.476, 21.589], [4.21, 1.53, 15.256], [5.282, 1.998, 17.869], [7.775, 7.165, 19.534], [1.138, 1.976, 21.591], [5.96, 1.66, 15.932], [4.861, 3.726, 19.748], [2.544, 0.189, 19.045], [1.47, 7.226, 23.401], [2.615, 8.974, 22.975], [10.526, 3.725, 21.877], [6.403, 10.169, 15.75], [9.16, 7.228, 23.351], [9.16, 0.226, 23.349], [7.992, 2.54, 17.465], [8.935, 9.071, 19.201], [5.278, 0.229, 21.873], [6.412, 7.159, 18.03], [6.389, 8.978, 21.585], [7.881, 0.248, 19.244], [9.11, 5.48, 21.391], [5.007, 5.535, 17.944], [7.815, 5.339, 14.404], [2.587, 2.598, 17.503], [1.109, 3.64, 18.257], [9.081, 1.39, 14.435], [10.536, 9.663, 13.448], [1.997, 0.163, 16.488], [2.738, 7.115, 13.687], [1.753, 7.955, 15.959], [1.145, 6.958, 14.398], [6.223, 3.746, 16.142], [9.84, 2.988, 14.97], [0.973, 0.22, 18.216], [5.045, 7.433, 12.161], [7.438, 7.966, 13.74], [7.592, 5.406, 17.599], [2.334, 3.715, 19.665], [7.57, 2.148, 14.783], [9.321, 10.213, 14.935], [3.965, 9.165, 15.326], [2.074, 5.318, 10.448], [1.851, 2.883, 14.842], [2.64, 1.791, 15.867], [6.818, 6.353, 13.335]]}, "run_times": ["melt and quench of 2 cells with the learned potential PET-MAD, 64 runs (167 atoms): 2,477 to 5,431 s each on 4 vCPUs (AMD EPYC, Intel Xeon).", "r²SCAN relaxation, 128 runs (167 atoms): 90 to 1,024 s each on 16 vCPUs (AMD EPYC, Intel Xeon).", "HSE06 single point, 4 runs (167 atoms): 403 to 511 s each on 16 vCPUs (AMD EPYC)."]}